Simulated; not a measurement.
{"stack_from_the_bottom_up": "Ta(110) | Ru(0001), with about 50% of the two first planes' atoms exchanged", "subject": "The electrical resistance and the adhesion of a join of two conductors whose first planes are mixed, as at the floor of a via in a chip's wiring.", "series": ["Joins of Ta(110) and Ru(0001) (what changes is the share of the two first planes' atoms that have changed places)"], "method": {"structure": "Plane-wave PAW r²SCAN in our DFT code, at 0 K, with a smooth cutoff centred on 450 eV and no spin–orbit coupling. The slab has 100 atoms and 70 Å², with vacuum beyond it and a dipole correction. Its crystals share one plane lattice, at which each bulk was relaxed along the normal. Each lead's outer planes keep that bulk's spacing, and the upper ones move as one block. The rest was relaxed with 12 k-points in the plane and 0.2 eV of Gaussian smearing, without spin.", "search": "The learned potentials PET-MAD-XS and PET-MAD proposed forms, in 360 relaxations and short anneals. Those varied each crystal's translation and twin, and the number of each lead's atoms at its face (by whole formula units), which come from or go to its bulk. 2 of 2 independent searches ended within 0.01 J/m² of PET-MAD's lowest. r²SCAN relaxed 1 form, and in the lowest 5 pairs of atoms were exchanged at random between the two first planes, of 9 and 11 atoms. That was done three times, and the lowest after relaxation is given. The mixing is imposed, and needn't be stable. The faces, their orientation and the repeat were chosen.", "resistance": "Landauer transmission at zero bias between two semi-infinite perfect crystals, from plane-wave PAW DFT in our DFT code, in r²SCAN, PBEsol, LAK (the meta-GGA of Lebeda, Aschebrock and Kümmel) and PBEsol+SOC (with spin–orbit coupling), all on one structure. The junction's potential comes from a slab of 202 atoms, with about 15 Å or more of each crystal, k-points that span 38 Å or more, a Gaussian smearing of 0.1 eV and no search for lower electronic states. Each crystal's potential comes from a bulk run of its own. The plane waves fade out smoothly around 450 eV in r²SCAN, 360 eV in PBEsol, 570 eV in LAK and 360 eV in PBEsol+SOC. The conductance per area, G, is averaged over the electrons' energies at 300 K, with the atoms at rest, and is summed over 82 inequivalent k-points in r²SCAN, on a fixed mesh of 20×8. With G₁ and G₂ the perfect crystals' ballistic conductances, the specific resistance is 1/G − (1/G₁ + 1/G₂)/2, a formula that takes the arriving electrons' directions to be randomised. 1 fΩ m² is 10⁻¹⁵ Ω m².", "adhesion": "The work of adhesion parts two materials. A bare lead is left with a perfect, pure face, for which any atoms come from or go to its bulk. So it includes the energy of unmixing. Each half keeps the stack's plane lattice, and was shaken and relaxed by r²SCAN, with no search for reconstructions. The energies are single points with 24 k-points and 0.15 eV of smearing, extrapolated to none, each with a search for lower electronic states, which tries other magnetic orders in r²SCAN only. PBEsol and RPBE use r²SCAN's structures, scaled evenly to their own mean volume of the two leads."}, "checks_and_errors": {"resistance": "This method missed its lab check. On sharp joins of 27 pairs of elemental metals, the main method differed from the resistances measured in cold, mostly sputtered multilayers by a factor of 1.8 on average, with 16 too high, and several off by over threefold. A magnet counted by a quarter of the sum of its two spins' resistances. Without the 4 pairs that mix most in those samples the mean factor was 1.6. Where two pairs' measurements differ by over 75%, it ordered them rightly 83% of the time. Through a layer of h-BN it was many orders of magnitude under the one measurement, whose transferred sheet may not have been in clean contact. We found no usable measurement for a conducting liner, a residue or a compound's join. As a second code, SIESTA with TBtrans repeated 88 of our smaller junctions in PBEsol, on the same structures and by the same formula. Of those, 53 had a liner or residue, and 81 were drawn at random. It gave no result on 2 more. It hadn't finished 2 more. Our DFT code's whole resistance differed from SIESTA's by a median 1.9%, and by at most 17%.", "adhesion": "Works of adhesion missed our lab check, on 12 similar pairs, nearly all with Cu. Clean cells at 0 K differed from the measurements, most of which were made hot, by 99% of their size on average (10 too high).", "our_tests_of_these_stacks": "In 12 stacks, longer leads with refined k-points moved the resistance by under 4%, but by 9% through graphene. In eight, denser k-points moved the work by under 1%. The other samples show how much the arrangement matters.", "limits": "Each arrangement is one small periodic patch. A small repeat has no widely spaced misfit dislocations, and fixes the crystals' orientation and strain."}, "layers_in_r²SCAN": {"lower Ta": {"crystal": "bcc", "surface_cells": 9, "principal_strains_in_the_plane_percent": [0.1, 0.0], "strain_along_the_normal_percent": -0.1}, "upper Ru": {"crystal": "hcp", "surface_cells": 11, "principal_strains_in_the_plane_percent": [0.0, -0.1], "strain_along_the_normal_percent": 0.0, "least_angle_between_its_closest_rows_and_those_of_the_crystal_below_deg": 5}, "atoms_added_to_the_lower_and_the_upper_lead's_perfect_face": [0, 0]}, "resistance": {"by_method": {"r²SCAN": {"specific_resistance_fOhm_m2": 0.987, "conductance_per_fOhm_m2": 0.6348, "perfect_crystal's_ballistic_conductance_per_fOhm_m2": {"lower Ta": 1.71, "upper Ru": 1.69}, "percent_of_channels_reflected": {"lower Ta": 62.9, "upper Ru": 62.4}, "percent_that_must_reflect_for_want_of_a_channel_at_the_same_wavevector_of_this_cell": {"lower Ta": 9.0, "upper Ru": 8.0}, "change_in_the_resistance_on_every_other_k_point_percent": 1.8}, "PBEsol": {"specific_resistance_fOhm_m2": 0.946, "conductance_per_fOhm_m2": 0.6545, "perfect_crystal's_ballistic_conductance_per_fOhm_m2": {"lower Ta": 1.76, "upper Ru": 1.68}, "percent_of_channels_reflected": {"lower Ta": 62.8, "upper Ru": 61.1}, "percent_that_must_reflect_for_want_of_a_channel_at_the_same_wavevector_of_this_cell": {"lower Ta": 11.0, "upper Ru": 7.0}, "change_in_the_resistance_on_every_other_k_point_percent": 1.2}, "LAK": {"specific_resistance_fOhm_m2": 1.06, "conductance_per_fOhm_m2": 0.601, "perfect_crystal's_ballistic_conductance_per_fOhm_m2": {"lower Ta": 1.63, "upper Ru": 1.69}, "percent_of_channels_reflected": {"lower Ta": 63.1, "upper Ru": 64.5}, "percent_that_must_reflect_for_want_of_a_channel_at_the_same_wavevector_of_this_cell": {"lower Ta": 6.0, "upper Ru": 10.0}, "change_in_the_resistance_on_every_other_k_point_percent": 2.1}, "PBEsol+SOC": {"specific_resistance_fOhm_m2": 0.956, "conductance_per_fOhm_m2": 0.6484, "perfect_crystal's_ballistic_conductance_per_fOhm_m2": {"lower Ta": 1.75, "upper Ru": 1.66}, "percent_of_channels_reflected": {"lower Ta": 62.9, "upper Ru": 61.0}, "percent_that_must_reflect_for_want_of_a_channel_at_the_same_wavevector_of_this_cell": {"lower Ta": 11.0, "upper Ru": 6.0}, "change_in_the_resistance_on_every_other_k_point_percent": 0.8}}, "range_across_methods_as_percent_of_their_mean": 11.7, "what_it_adds_to_a_via_of_10_by_10_nm_in_r²SCAN_ohm": 9.87, "specific_resistance_if_the_join_scattered_every_electron_at_random_from_r²SCAN's_leads_fOhm_m2": 0.588}, "adhesion": {"lower Ta | upper Ru": {"work_of_adhesion_J_m2": {"r²SCAN": 5.89, "PBEsol": 5.91, "RPBE": 5.05}, "work_functions_of_the_parted_faces_in_r²SCAN_eV": {"lower half": 4.84, "upper half": 4.96}}}, "other_samples": [{"r²SCAN_energy_over_the_given_form_J_m2": 0.033, "r²SCAN_specific_resistance_fOhm_m2": 1.04}, {"r²SCAN_energy_over_the_given_form_J_m2": 0.036, "r²SCAN_specific_resistance_fOhm_m2": 1.04}], "with_copper_for_comparison": {"Ta(110) | Cu(111)": {"specific_resistance_fOhm_m2": {"r²SCAN": 0.887, "PBEsol": 0.807, "LAK": 1.02, "PBEsol+SOC": 0.823}, "work_of_adhesion_J_m2": {"r²SCAN": 3.51, "PBEsol": 3.65, "RPBE": 2.79}}, "Cu(111) | Ru(0001)": {"specific_resistance_fOhm_m2": {"r²SCAN": 1.05, "PBEsol": 1.06, "LAK": 1.04}, "work_of_adhesion_J_m2": {"r²SCAN": 3.33, "PBEsol": 3.56, "RPBE": 2.57}}}, "bonds_and_charges_in_r²SCAN": {"lower Ta | upper Ru": {"pairs_of_the_two_materials": {"Ta-Ru": {"shortest_A": 2.5, "within_3.48_A": {"per_nm2": 116.4, "mean_A": 2.82}}}, "atoms_at_the_interface": {"lower Ta": {"Ta": {"atoms": 9, "mean_bader_charge_e": 0.85}}, "upper Ru": {"Ru": {"atoms": 11, "mean_bader_charge_e": -0.74}}}}, "the leads' deeper relaxed planes": {"lower Ta": {"Ta": {"atoms": 18, "mean_bader_charge_e": 0.14}}, "upper Ru": {"Ru": {"atoms": 22, "mean_bader_charge_e": -0.08}}}, "net_bader_charge_e_per_nm2": {"lower Ta": 14.3, "upper Ru": -14.3}}, "notes": ["In r²SCAN and LAK: a crystal's potential in the slab strays from its bulk's by over 0.15 eV somewhere, so the slab may be too short."], "structure": {"about": "The relaxed slab. Its first 18 atoms and its next 22 are perfect crystal, which the lower and the upper lead continue.", "cell_A": [[4.6788, 0.0, 0.0], [-2.3394, 14.8725, 0.0], [0.0, 0.0, 34.0]], "atoms_A": [["Ta", 2.339, 8.262, 8.836], ["Ta", 0.0, 6.61, 8.836], ["Ta", 2.339, 4.957, 8.836], ["Ta", 0.0, 3.305, 8.836], ["Ta", 2.339, 1.652, 8.836], ["Ta", 0.0, 0.0, 8.836], ["Ta", 0.0, 13.22, 8.836], ["Ta", 2.339, 11.567, 8.836], ["Ta", 0.0, 9.915, 8.836], ["Ta", 2.339, 6.61, 6.5], ["Ta", 0.0, 4.957, 6.5], ["Ta", 2.339, 3.305, 6.5], ["Ta", 0.0, 1.652, 6.5], ["Ta", 2.339, 0.0, 6.5], ["Ta", 2.339, 13.22, 6.5], ["Ta", 0.0, 11.567, 6.5], ["Ta", 2.339, 9.915, 6.5], ["Ta", 0.0, 8.262, 6.5], ["Ru", 2.443, 4.934, 24.473], ["Ru", 0.104, 6.286, 24.473], ["Ru", 2.443, 7.638, 24.473], ["Ru", 0.104, 8.991, 24.473], ["Ru", 2.443, 10.343, 24.473], ["Ru", 0.104, 11.695, 24.473], ["Ru", 2.443, 13.047, 24.473], ["Ru", 0.104, 14.399, 24.473], ["Ru", 0.104, 0.878, 24.473], ["Ru", 2.443, 2.23, 24.473], ["Ru", 0.104, 3.582, 24.473], ["Ru", 0.883, 4.934, 26.605], ["Ru", 3.222, 6.286, 26.605], ["Ru", 0.883, 7.638, 26.605], ["Ru", 3.222, 8.991, 26.605], ["Ru", 0.883, 10.343, 26.605], ["Ru", -1.456, 11.695, 26.605], ["Ru", 0.883, 13.047, 26.605], ["Ru", -1.456, 14.399, 26.605], ["Ru", 3.222, 0.878, 26.605], ["Ru", 0.883, 2.23, 26.605], ["Ru", 3.222, 3.582, 26.605], ["Ta", 1.122, 4.925, 18.1], ["Ta", -1.659, 14.372, 17.913], ["Ta", 0.708, 12.87, 17.926], ["Ta", 0.007, 8.449, 15.837], ["Ta", 0.854, 2.217, 18.006], ["Ta", -0.074, 5.063, 15.685], ["Ta", 2.4, 3.123, 15.735], ["Ta", 3.379, 6.431, 18.009], ["Ta", 0.168, 14.782, 15.703], ["Ta", 2.361, 11.555, 13.483], ["Ta", 0.007, 9.947, 13.472], ["Ta", 2.31, 8.296, 13.582], ["Ta", -0.062, 6.68, 13.434], ["Ta", 2.295, 4.999, 13.525], ["Ta", -0.011, 3.274, 13.512], ["Ta", 2.36, 1.611, 13.389], ["Ta", -2.282, 14.838, 13.483], ["Ta", 0.05, 13.169, 13.443], ["Ta", 2.34, 9.892, 11.174], ["Ta", -0.01, 8.257, 11.16], ["Ta", 2.322, 6.617, 11.166], ["Ta", -0.014, 4.966, 11.17], ["Ta", 2.337, 3.33, 11.162], ["Ta", 0.012, 1.662, 11.144], ["Ta", 2.358, -0.003, 11.144], ["Ta", 2.359, 13.217, 11.148], ["Ta", 0.007, 11.557, 11.151], ["Ru", 2.464, 13.108, 15.597], ["Ru", 0.034, 1.518, 15.554], ["Ru", 0.912, 7.585, 18.102], ["Ru", 3.195, 9.005, 18.031], ["Ru", 0.874, 10.228, 17.89], ["Ru", -1.545, 11.626, 17.88], ["Ru", 2.373, 10.098, 15.672], ["Ru", 0.035, 11.528, 15.537], ["Ru", 3.117, 0.922, 17.988], ["Ru", 2.213, 6.653, 15.627], ["Ru", 3.34, 3.651, 18.089], ["Ru", 2.49, 4.93, 20.277], ["Ru", 0.127, 6.289, 20.287], ["Ru", 2.451, 7.651, 20.253], ["Ru", 0.097, 8.988, 20.161], ["Ru", 2.408, 10.362, 20.14], ["Ru", 0.054, 11.662, 20.154], ["Ru", 2.425, 13.018, 20.155], ["Ru", 0.083, 14.399, 20.126], ["Ru", 0.073, 0.875, 20.216], ["Ru", 2.456, 2.245, 20.193], ["Ru", 0.114, 3.579, 20.309], ["Ru", 0.894, 4.934, 22.382], ["Ru", 3.229, 6.305, 22.362], ["Ru", 0.888, 7.66, 22.378], ["Ru", 3.23, 9.014, 22.339], ["Ru", 0.89, 10.347, 22.328], ["Ru", -1.461, 11.694, 22.353], ["Ru", 0.867, 13.04, 22.301], ["Ru", -1.461, 14.387, 22.319], ["Ru", 3.212, 0.87, 22.378], ["Ru", 0.9, 2.212, 22.344], ["Ru", 3.224, 3.571, 22.409]]}, "run_times": ["r²SCAN relaxation of a bulk crystal, in our DFT code, 2 runs (1 to 2 atoms): 5 to 7 s each on 8 vCPUs (AMD EPYC).", "r²SCAN relaxation of the bulk crystals on their common plane lattice, in our DFT code (1 atoms): 50 s on 16 vCPUs (AMD EPYC).", "search for the stack's forms with the learned potentials PET-MAD-XS and PET-MAD, 2 runs (100 atoms): 260 to 265 s each on 16 vCPUs (AMD EPYC).", "r²SCAN relaxation of the stack, in our DFT code, 4 runs (100 atoms): 757 to 3,873 s each on 16 vCPUs (AMD EPYC, AMD EPYC 9755, Intel Xeon, Intel Xeon 6975P-C).", "r²SCAN single point, in our DFT code, in which at least one calculation stopped for want of memory, 3 runs: 810 to 2,994 s each on 16 vCPUs (AMD EPYC, Intel Xeon).", "r²SCAN single point, in our DFT code, 3 runs (100 atoms): 1,838 to 3,738 s each on 32 vCPUs (AMD EPYC, AMD EPYC 9755, Intel Xeon).", "r²SCAN relaxation of one of the parted halves, in our DFT code, 2 runs (45 to 55 atoms): 212 to 529 s each on 16 vCPUs (Intel Xeon).", "r²SCAN single point, in our DFT code, 2 runs (45 to 55 atoms): 661 to 2,292 s each on 16 vCPUs (AMD EPYC).", "PBEsol relaxation of a bulk crystal, in our DFT code (1 atoms): 6 s on 16 vCPUs (Intel Xeon).", "PBEsol relaxation of a bulk crystal, in our DFT code (2 atoms): 10 s on 8 vCPUs (AMD EPYC).", "PBEsol single point, in our DFT code, 3 runs (45 to 100 atoms): 347 to 2,782 s each on 16 vCPUs (AMD EPYC, Intel Xeon).", "RPBE relaxation of a bulk crystal, in our DFT code (1 atoms): 7 s on 16 vCPUs (AMD EPYC).", "RPBE relaxation of a bulk crystal, in our DFT code (2 atoms): 7 s on 8 vCPUs (AMD EPYC).", "RPBE single point, in our DFT code, 2 runs (45 to 55 atoms): 685 to 697 s each on 16 vCPUs (AMD EPYC, Intel Xeon).", "RPBE single point, in our DFT code, in which at least one calculation stopped for want of memory: 599 s on 16 vCPUs (Intel Xeon).", "RPBE single point, in our DFT code (100 atoms): 2,021 s on 32 vCPUs (Intel Xeon).", "r²SCAN transmission in our DFT code, 3 runs (202 atoms): 4,588 to 4,995 s each on 32 vCPUs (AMD EPYC 9755, Intel Xeon).", "PBEsol transmission in our DFT code (202 atoms): 2,891 s on 32 vCPUs (Intel Xeon).", "LAK transmission in our DFT code, in which at least one calculation stopped for want of memory (202 atoms): 1,011 s on 32 vCPUs (Intel Xeon).", "LAK transmission in our DFT code (202 atoms): 7,371 s on 32 vCPUs (Intel Xeon).", "PBEsol+SOC transmission in our DFT code (202 atoms): 1,043 s on one H100."]}